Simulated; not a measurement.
{"formula": "Ba3SrNb2O9", "space_group": "P6_3/m", "property": "surface energy and band edges", "of": {"face": "(1 0 -1 4)", "termination": "half a plane of O, with O at 0.19 Å beneath it as cut"}, "method": {"name": "r²SCAN on a slab", "program": "dft"}, "notes": ["The cut leaves half of one plane on each side, and a face that ends in a whole plane can have very different values.", "The cut breaks 12.6 Ba–O (2.69 to 3.32 Å), 5.0 Nb–O (1.89 to 2.15 Å) and 2.5 Sr–O (2.45 Å) bonds per nm², for the two new faces together.", "The slab is bare and stoichiometric. A learned potential (PET-OMat) chose its cut and starting positions, from which r²SCAN relaxed it, with its middle held.", "The remaining notes are on the crystal's structure and ground state.", "In a wide-gap oxide of Ti, V, Nb, Ta, Mo or W, the gap in r²SCAN is typically 0 to 15% below the measured edge of absorption, by our tests."], "caution": "Some of these results are doubtful; see the notes after them.", "values": {"surface_energy_J_per_m2": null, "ionisation_energy_eV": null, "electron_affinity_eV": null}, "structure": {"cell": {"a": 6.077, "c": 15.499}, "sites": [["Ba", "2a", 0, 0, 0.25], ["Ba", "4f", "1/3", "2/3", 0.122], ["Sr", "2b", 0, 0, 0], ["Nb", "4f", "1/3", "2/3", 0.654], ["O", "6h", 0.4754, 0.0425, 0.25], ["O", "12i", 0.1156, 0.354, 0.5993]], "relaxed_in": "r²SCAN", "starting_structure": "a measured one from the Crystallography Open Database", "slab": {"atoms": 180, "thickness_A": 18.7, "surface_cell": {"a": 6.08, "b": 26.14, "gamma": 90.0}}}, "ground_state": {"method": "r²SCAN", "program": "dft", "energy_above_hull_meV_per_atom": 0, "magnetic_order": "none"}, "notes_on_the_results": {"notes": ["More than 3.5 Å below the face, neighbouring atoms move 0.6 Å against each other as the slab relaxes, so it may no longer be a piece of this crystal. So its figures are unreliable, and none is given as a value."], "on_the_method": {"known_error": "None applies, since it gives no value."}}, "run_times": {"this_property": ["The learned potential PET-OMat, first guess at the structure, which DFT may not use (30 atoms): 8 s on 4 vCPUs (AMD EPYC).", "The learned potential PET-OMat, screening and relaxations of candidate slabs, 4 runs: from 1.8 min (at most 128 atoms, 1 face) to 10 min (at most 200 atoms, 2 faces) on 16 vCPUs, summing to 26 min.", "r²SCAN relaxation in a fixed cell (120 atoms, 3 k-points, cell with vacuum, 7 steps): 71 s on 16 vCPUs (AMD EPYC).", "r²SCAN single point (120 atoms, 4 k-points, cell with vacuum): 52 s on 16 vCPUs (AMD EPYC).", "r²SCAN single point, 2 runs: 26 s (30 atoms, 32 k-points) and 1.7 min (60 atoms, 16 k-points) on 4 vCPUs (Intel Xeon).", "r²SCAN relaxation in a fixed cell, 9 runs (cell with vacuum): from 30 s (60 atoms, 6 k-points, 7 steps) to 3.3 min (180 atoms, 3 k-points, 9 steps) on 16 vCPUs (AMD EPYC), summing to 15 min.", "r²SCAN single point, 11 runs (cell with vacuum): from 14 s (60 atoms, 4 k-points) to 2.1 min (180 atoms, 4 k-points) on 16 vCPUs (AMD EPYC), summing to 11 min.", "r²SCAN single point, 2 runs: 33 s (30 atoms, 40 k-points) and 40 s (60 atoms, 2 k-points, cell with vacuum) on 4 vCPUs (AMD EPYC).", "r²SCAN single point with band energies, 5 runs (cell with vacuum): from 91 s (90 atoms, 8 k-points, bands at 14 k-points) to 5.1 min (180 atoms, 4 k-points, bands at 11 k-points) on 16 vCPUs (AMD EPYC), summing to 16 min.", "r²SCAN single point with band energies, 2 runs (30 atoms, bands at 1 k-point): 17 s (18 k-points) and 18 s (32 k-points) on 4 vCPUs (AMD EPYC).", "HSE06 single point with band energies (30 atoms, 18 k-points, bands at 4 k-points): 29 s on 16 vCPUs (AMD EPYC).", "HSE06 single point, 3 runs (cell with vacuum): from 49 s (60 atoms, 2 k-points) to 4.1 min (120 atoms, 2 k-points) on 16 vCPUs (AMD EPYC), summing to 6.2 min.", "Together these used 21 vCPU-hours.", "These runs were for 5 cuts of its faces together."]}}